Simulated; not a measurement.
{"material": "amorphous SiO₂/largely crystalline HfO₂ with an oxide layer of 75% Al and 25% Ca", "family": "dipole layers between amorphous silica and largely crystalline hafnia", "design": {"dopant": "Ca", "codopant": "Al", "share": 75}, "added_cations_1e14_per_cm2": {"Al": 5.44, "Ca": 1.81}, "method": "Learned potentials made this structure. NEP89 quenched the two films, and PET-MAD relaxed them, and then, with every mass set to 25 u, melted the middle of the stack at 5000 K, held it at 3200 K for 4.5 ps, cooled it to 1400 K in 9 ps and then to 100 K, and relaxed it. r²SCAN at 500 eV (PAW, Γ point, dipole correction) then relaxed it for up to 12 steps, towards 0.12 eV/Å. Atoms tagged 0 stayed where the potentials put them, and those tagged 2 moved as one body. The undoped stacks' and crystalline oxides' values were calculated beforehand in the DFT code, with the same PAW files. A threshold shift is the vacuum step of a blank, which is the same stack with a layer of HfO₂, less this stack's.", "check_against_measurements": "This method missed its check: for six elements, differences between mean shifts were 0.32 V off, where 0.25 was allowed and predicting no change gives 0.44. That supports a large change's direction, and not its size. The other quantities are unchecked. Measured with Al alone, in other stacks: +40 mV for each 10¹⁴/cm² (Suarez-Segovia et al., IEEE Electron Device Letters), and +0.12 V for 0.56 nm of its oxide (Zheng et al., IEEE Transactions on Electron Devices, 2022). No measured shift was compared for Ca.", "limits": "There is no silicon channel, gate metal or fixed charge, and the layer was put at the interface by hand. The potentials have no explicit long-range electrostatics. PET-MAD's energies favour large dipoles more than r²SCAN's do, so it probably exaggerates differences between layers. The slab's free faces can set its gap. The melt's height is fixed by an assumed volume for each oxide, which the added thickness mostly repeats.", "note": "This is one small glass. Its step scatters from glass to glass by 0.6 to 1.2 V, depending on the layer, so only the mean of many is a prediction. A state's shares are as the DFT code divides it among the atoms, and another division would give other shares.", "zero_of_the_shifts": "The blank only adds HfO₂ to HfO₂, which should shift nothing, yet its vacuum step lies 0.26 ± 0.05 V from that of the stack with no layer, for an unknown cause. So the zero of these shifts is unsure by about that much, and those from the blank were mostly more negative than the measured ones. This layer's mean shift is negative from the blank and positive from the stack with no layer, so the calculation doesn't show which way it moves a threshold.", "threshold_shift_of_all_cells_V": {"mean": -0.211, "standard_error": 0.076, "cells": 126, "mean_from_the_stack_with_no_layer": 0.06}, "r2SCAN": {"vacuum_step_hafnia_less_silica_eV": -1.366, "slab_gap_eV": 4.241, "highest_filled_state_shares": {"Si": 0.0, "O": 0.94, "Hf": 0.05, "Al": 0.0, "Ca": 0.0}, "lowest_empty_state_shares": {"Si": 0.0, "O": 0.39, "Hf": 0.61, "Al": 0.0, "Ca": 0.0}, "threshold_shift_V": -0.567, "largest_force_left_eV_per_angstrom": 0.115, "dopants": {"Al": {"effective_coordination_number": 4.32, "oxygen_bond_angstrom": 1.807, "share_of_its_oxygens_on_Si": 0.64, "share_of_its_oxygens_on_Hf": 0.44}, "Ca": {"effective_coordination_number": 5.74, "oxygen_bond_angstrom": 2.458, "share_of_its_oxygens_on_Si": 0.5, "share_of_its_oxygens_on_Hf": 0.5}}, "Si_O_Si_bridges": 38, "oxygens_on_one_Si": 19, "O_O_bonds": 0}, "structure_from_the_learned_potentials": {"cell_angstrom": [10.5, 10.5, 29.0], "elements": "Si O O O O Si Si O O O Si O Si O O Si Si O Si Si O O O O O O O Si O O Si O O O O O O O Si O Si Si O O Si O Si O O O O Si O O O O Si O O O Si O O Si O O Si O O Si Si Si O Hf Hf O O O O O O O O Hf O Hf O O O O O Hf O Hf O Hf O O O O O Hf Hf O O Hf Hf O O O O O Hf Hf O O O O Hf Hf O O O O Hf Hf O O O O Hf Hf O O Hf Hf O Hf Hf O O O Hf O O O Al Ca O O Al Al O Al O Al O O O Al O Ca O", "tags": "0000010110110111001010101011001011000011011001010110110111100001101001002212221211111122212121211221211122121112221111221221121112222221122122111111111111111111111", "positions_angstrom": [[2.89, 8.423, 6.071], [7.888, 6.806, 6.419], [8.286, 2.009, 7.398], [9.665, 8.575, 5.923], [4.387, 8.602, 5.496], [0.874, 4.193, 16.173], [6.776, 9.222, 8.953], [5.027, 2.508, 10.683], [1.683, 4.56, 13.31], [8.072, 8.752, 8.089], [9.331, 8.403, 14.23], [0.406, 5.124, 10.267], [1.938, 3.24, 7.138], [6.626, 8.61, 10.362], [6.817, 5.987, 13.324], [9.302, 4.924, 10.032], [1.843, 8.073, 8.612], [3.144, 2.26, 6.659], [8.236, 6.204, 12.705], [1.388, 6.0, 6.613], [6.954, 0.725, 9.736], [4.971, 0.527, 5.906], [0.237, 7.711, 14.546], [1.742, 9.541, 5.714], [10.096, 2.951, 13.262], [8.966, 5.626, 8.608], [8.471, 5.641, 11.205], [9.185, 3.774, 14.268], [0.643, 9.047, 8.071], [0.4, 2.81, 6.834], [10.086, 1.978, 10.384], [2.182, 4.626, 6.375], [3.242, 8.831, 12.323], [8.323, 8.301, 15.475], [7.006, 9.18, 5.661], [5.868, 2.868, 6.35], [1.496, 6.551, 8.145], [10.315, 5.756, 6.316], [1.846, 8.317, 11.779], [5.571, 8.543, 13.379], [8.16, 8.385, 6.494], [4.707, 2.014, 12.188], [5.878, 2.643, 13.017], [10.125, 0.452, 6.443], [8.85, 5.644, 6.984], [1.075, 2.711, 11.001], [0.329, 9.528, 6.533], [2.027, 8.088, 10.186], [4.987, 1.571, 8.41], [9.137, 3.286, 10.11], [1.658, 6.776, 12.467], [9.874, 1.693, 7.415], [9.704, 0.928, 11.512], [4.902, 0.347, 12.218], [2.157, 7.042, 5.636], [3.77, 10.216, 14.524], [4.37, 9.595, 13.167], [2.864, 4.776, 11.0], [4.077, 5.979, 13.205], [5.635, 9.435, 7.826], [4.702, 1.822, 6.817], [6.578, 3.609, 8.712], [3.113, 8.473, 7.688], [2.783, 5.486, 12.476], [1.336, 5.654, 15.69], [1.97, 3.516, 8.723], [1.643, 4.094, 10.178], [10.328, 1.296, 8.9], [8.047, 4.34, 6.52], [6.042, 2.091, 9.481], [7.188, 3.207, 7.242], [5.518, 9.542, 6.212], [3.472, 2.136, 21.676], [10.471, 0.666, 23.07], [5.494, 7.484, 17.604], [6.967, 2.136, 21.681], [5.216, 4.623, 23.446], [5.222, 7.064, 23.497], [5.268, 3.506, 19.854], [5.223, 9.873, 23.443], [10.488, 1.547, 18.316], [9.938, 6.544, 18.472], [8.606, 8.751, 19.886], [3.45, 9.733, 19.314], [4.999, 5.881, 18.768], [0.178, 5.039, 19.421], [10.468, 4.664, 21.489], [10.466, 7.387, 21.684], [10.476, 9.915, 21.485], [3.23, 1.023, 17.101], [1.724, 9.87, 23.44], [3.159, 1.468, 15.111], [3.468, 4.664, 21.491], [3.486, 4.778, 19.435], [10.469, 2.138, 21.683], [6.869, 4.807, 19.282], [1.631, 8.759, 19.797], [3.469, 7.385, 21.687], [8.717, 4.623, 23.445], [1.96, 6.006, 19.207], [6.973, 7.383, 21.678], [1.857, 2.215, 18.157], [7.864, 10.234, 15.981], [1.77, 3.441, 19.9], [1.723, 1.812, 23.493], [3.472, 0.666, 23.068], [5.142, 2.201, 17.799], [8.715, 7.068, 23.504], [5.3, 8.713, 19.836], [6.796, 0.514, 14.584], [8.503, 0.821, 19.514], [3.475, 9.91, 21.486], [6.97, 5.917, 23.073], [8.718, 3.253, 21.972], [7.35, 6.549, 18.402], [3.675, 8.454, 17.771], [0.685, 4.021, 17.768], [4.988, 0.716, 19.215], [6.968, 0.668, 23.072], [8.719, 8.503, 21.969], [4.996, 2.302, 15.681], [1.717, 4.62, 23.445], [8.723, 9.876, 23.437], [7.106, 8.929, 17.684], [8.554, 2.148, 17.963], [1.718, 8.501, 21.969], [10.006, 9.095, 17.796], [9.027, 1.248, 16.29], [1.961, 0.655, 19.41], [5.217, 1.816, 23.499], [5.218, 3.255, 21.971], [5.222, 8.501, 21.97], [1.713, 7.062, 23.499], [6.97, 9.913, 21.488], [10.464, 5.916, 23.075], [6.824, 10.136, 19.353], [8.774, 3.869, 19.579], [1.72, 3.254, 21.969], [3.466, 5.915, 23.076], [6.851, 0.92, 17.554], [8.717, 1.816, 23.498], [6.97, 4.661, 21.49], [10.464, 10.235, 19.366], [6.845, 3.46, 17.789], [9.424, 5.408, 13.659], [3.288, 2.431, 12.912], [8.689, 7.827, 18.332], [7.216, 9.949, 12.049], [0.65, 9.261, 12.131], [9.854, 3.959, 15.724], [5.447, 6.839, 13.988], [0.694, 6.1, 14.052], [7.711, 3.385, 14.621], [0.078, 0.21, 12.917], [3.536, 3.482, 17.926], [1.369, 2.756, 12.938], [1.795, 2.89, 15.856], [1.363, 1.128, 13.709], [9.33, 10.022, 13.965], [6.428, 2.24, 14.566], [5.372, 6.963, 15.76], [1.372, 7.567, 17.602], [8.685, 7.773, 12.832]]}, "structure_after_r2SCAN": {"cell_angstrom": [10.5, 10.5, 29.0], "elements": "Si O O O O Si Si O O O Si O Si O O Si Si O Si Si O O O O O O O Si O O Si O O O O O O O Si O Si Si O O Si O Si O O O O Si O O O O Si O O O Si O O Si O O Si O O Si Si Si O Hf Hf O O O O O O O O Hf O Hf O O O O O Hf O Hf O Hf O O O O O Hf Hf O O Hf Hf O O O O O Hf Hf O O O O Hf Hf O O O O Hf Hf O O O O Hf Hf O O Hf Hf O Hf Hf O O O Hf O O O Al Ca O O Al Al O Al O Al O O O Al O Ca O", "tags": "0000010110110111001010101011001011000011011001010110110111100001101001002212221211111122212121211221211122121112221111221221121112222221122122111111111111111111111", "positions_angstrom": [[2.89, 8.423, 6.071], [7.888, 6.806, 6.419], [8.286, 2.009, 7.398], [9.665, 8.575, 5.923], [4.387, 8.602, 5.496], [1.017, 4.315, 15.983], [6.776, 9.222, 8.953], [4.838, 2.657, 10.599], [1.77, 4.627, 13.181], [8.072, 8.752, 8.089], [9.473, 8.442, 14.203], [0.458, 5.164, 10.262], [1.938, 3.24, 7.138], [6.663, 8.771, 10.415], [6.916, 6.086, 13.26], [9.358, 4.959, 10.023], [1.843, 8.073, 8.612], [3.144, 2.26, 6.659], [8.337, 6.298, 12.655], [1.388, 6.0, 6.613], [6.97, 0.993, 9.903], [4.971, 0.527, 5.906], [0.406, 7.797, 14.494], [1.742, 9.541, 5.714], [10.214, 3.012, 13.253], [8.966, 5.626, 8.608], [8.526, 5.72, 11.161], [9.28, 3.869, 14.196], [0.643, 9.047, 8.071], [0.4, 2.81, 6.834], [10.135, 2.017, 10.375], [2.182, 4.626, 6.375], [3.32, 8.904, 12.26], [8.497, 8.349, 15.47], [7.006, 9.18, 5.661], [5.868, 2.868, 6.35], [1.496, 6.551, 8.145], [10.315, 5.756, 6.316], [1.925, 8.389, 11.741], [5.673, 8.653, 13.257], [8.16, 8.385, 6.494], [4.747, 2.117, 12.112], [6.074, 2.654, 12.769], [10.125, 0.452, 6.443], [8.85, 5.644, 6.984], [1.135, 2.739, 10.988], [0.329, 9.528, 6.533], [2.082, 8.118, 10.164], [4.987, 1.571, 8.41], [9.196, 3.328, 10.108], [1.759, 6.845, 12.401], [9.874, 1.693, 7.415], [9.739, 0.982, 11.518], [4.902, 0.453, 12.137], [2.157, 7.042, 5.636], [3.867, 10.268, 14.461], [4.454, 9.677, 13.083], [2.941, 4.844, 10.903], [4.182, 6.055, 13.092], [5.635, 9.435, 7.826], [4.702, 1.822, 6.817], [6.578, 3.609, 8.712], [3.113, 8.473, 7.688], [2.886, 5.549, 12.379], [1.506, 5.749, 15.489], [1.97, 3.516, 8.723], [1.688, 4.125, 10.167], [10.328, 1.296, 8.9], [8.047, 4.34, 6.52], [5.973, 2.213, 9.502], [7.188, 3.207, 7.242], [5.518, 9.542, 6.212], [3.687, 2.468, 21.327], [10.686, 0.997, 22.72], [5.654, 7.807, 17.384], [7.182, 2.467, 21.332], [5.432, 4.955, 23.097], [5.438, 7.396, 23.148], [5.495, 3.804, 19.491], [5.438, 10.204, 23.093], [10.728, 1.734, 17.916], [10.143, 6.865, 18.09], [8.848, 9.06, 19.508], [3.629, 10.131, 18.917], [5.23, 6.206, 18.553], [0.384, 5.41, 19.094], [10.684, 4.995, 21.14], [10.681, 7.718, 21.335], [10.692, 10.246, 21.136], [3.349, 1.098, 17.038], [1.939, 10.201, 23.091], [3.29, 1.534, 15.033], [3.684, 4.996, 21.141], [3.69, 5.081, 19.079], [10.684, 2.47, 21.334], [7.113, 5.14, 18.954], [1.814, 9.082, 19.385], [3.685, 7.716, 21.337], [8.932, 4.955, 23.096], [2.182, 6.3, 18.774], [7.189, 7.714, 21.329], [2.055, 2.458, 18.008], [8.138, 10.436, 15.759], [2.007, 3.791, 19.605], [1.939, 2.143, 23.143], [3.687, 0.997, 22.718], [5.428, 2.554, 17.592], [8.931, 7.399, 23.155], [5.486, 9.056, 19.478], [6.987, 0.625, 14.357], [8.737, 1.166, 19.179], [3.691, 10.241, 21.136], [7.185, 6.248, 22.724], [8.933, 3.585, 21.622], [7.563, 6.869, 18.082], [3.84, 8.759, 17.456], [0.858, 4.215, 17.57], [5.246, 1.067, 18.957], [7.184, 0.999, 22.723], [8.934, 8.835, 21.62], [5.124, 2.403, 15.469], [1.932, 4.951, 23.096], [8.939, 10.208, 23.088], [7.244, 9.266, 17.389], [8.822, 2.471, 17.592], [1.934, 8.832, 21.62], [10.144, 9.441, 17.377], [9.228, 1.53, 15.932], [2.11, 1.01, 19.334], [5.432, 2.148, 23.15], [5.434, 3.587, 21.622], [5.438, 8.833, 21.621], [1.928, 7.393, 23.149], [7.185, 10.244, 21.139], [10.68, 6.247, 22.725], [7.05, 10.479, 19.042], [9.005, 4.205, 19.256], [1.936, 3.585, 21.62], [3.682, 6.246, 22.727], [7.102, 1.254, 17.246], [8.933, 2.148, 23.149], [7.186, 4.992, 21.141], [10.643, 10.494, 19.027], [7.087, 3.788, 17.465], [9.542, 5.484, 13.568], [3.412, 2.556, 12.958], [8.878, 8.136, 17.892], [7.279, 10.321, 11.953], [0.722, 9.323, 12.082], [9.941, 4.109, 15.658], [5.541, 6.96, 13.86], [0.8, 6.19, 13.913], [7.782, 3.54, 14.488], [0.181, 0.27, 12.877], [3.732, 3.725, 17.602], [1.477, 2.82, 12.938], [1.918, 3.016, 15.628], [1.492, 1.164, 13.615], [9.491, 10.072, 13.98], [6.556, 2.338, 14.371], [5.453, 7.112, 15.607], [1.573, 7.88, 17.189], [8.842, 7.839, 12.801]]}, "run_times": ["melt and quench of 2 cells with the learned potential PET-MAD, 64 runs (163 atoms): 1,989 to 5,285 s each on 4 vCPUs (AMD EPYC, Intel Xeon).", "r²SCAN relaxation, 127 runs (163 atoms): 100 to 832 s each on 16 vCPUs (AMD EPYC, Intel Xeon).", "HSE06 single point, 4 runs (163 atoms): 403 to 799 s each on 16 vCPUs (AMD EPYC, Intel Xeon)."]}